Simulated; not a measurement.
{"formula": "C12H22N2O3S", "space_group": "Pc", "property": "orbital make-up of the electronic states", "method": {"name": "r²SCAN+rVV10, with Löwdin's projections of the states", "program": "our DFT code", "known_error": "In our tests on 61 crystals, our DFT code and VASP agreed within 0.05 eV on a centre and 1 point on a share nine times in ten, but another choice of orbitals often changes a share by 10 to 60% of itself, and typically moves a centre by 0.1 eV, or by 0.3 for an early metal's d and 0.7 for a metal's p."}, "notes": ["Our DFT code projects the states on free atoms' orbitals, made orthogonal by Löwdin's method, and our own script averages over energy, so counts and shares are approximate.", "A shell's centre is the mean energy of the middle 80% of its filled states, over all its element's atoms, and its marks are the means around their 10% and 90% points. Its count includes its share of the bonds, so a formally empty shell has one too.", "Energies are from the valence-band top, and states are counted down to −12 eV. A shell may have gaps between its marks, so its centre is a mean and needn't be a level. Weight in a distant band can pull a mark far out, and the centre too.", "The shares of the highest filled and the lowest empty state are means over any states that are degenerate with them. Those within 0.3 eV can differ, since a flatter band nearby can outweigh that state.", "The rest of the states lies in shells that aren't named, such as most elements' outer s, or in no orbital, as between the atoms.", "The remaining notes are on the crystal's structure and ground state.", "In a crystal of molecules, the gap in r²SCAN+rVV10 was typically 35 to 45% narrower than by G₀W₀ in our tests."], "caution": "Some of these results are doubtful; see the notes after them.", "structure": {"cell": {"a": 9.583, "b": 6.387, "c": 14.152, "beta": 128.5}, "sites": [["C", "2a", 0, 0.0423, 0], ["C", "2a", 0.0566, 0.3996, 0.0705], ["C", "2a", 0.1148, 0.1933, 0.0857], ["C", "2a", 0.2123, 0.3189, 0.4139], ["C", "2a", 0.2579, 0.4535, 0.9127], ["C", "2a", 0.4573, 0.4141, 0.9964], ["C", "2a", 0.6826, 0.1235, 0.0877], ["C", "2a", 0.6968, 0.1128, 0.5888], ["C", "2a", 0.7698, 0.3045, 0.882], ["C", "2a", 0.83, 0.0957, 0.9001], ["C", "2a", 0.8874, 0.1901, 0.679], ["C", "2a", 0.886, 0.4545, 0.97], ["H", "2a", 0.0454, 0.1181, 0.5124], ["H", "2a", 0.0679, 0.2974, 0.3557], ["H", "2a", 0.1456, 0.5168, 0.1374], ["H", "2a", 0.2035, 0.4063, 0.8214], ["H", "2a", 0.196, 0.3533, 0.9402], ["H", "2a", 0.2647, 0.2159, 0.381], ["H", "2a", 0.2669, 0.269, 0.5049], ["H", "2a", 0.4317, 0.1268, 0.9178], ["H", "2a", 0.4309, 0.1166, 0.0368], ["H", "2a", 0.5216, 0.489, 0.9633], ["H", "2a", 0.5202, 0.4681, 0.0882], ["H", "2a", 0.5186, 0.2383, 0.734], ["H", "2a", 0.5478, 0.4909, 0.783], ["H", "2a", 0.6154, 0.1793, 0.6113], ["H", "2a", 0.639, 0.1661, 0.4976], ["H", "2a", 0.7505, 0.2001, 0.0575], ["H", "2a", 0.7366, 0.1847, 0.1767], ["H", "2a", 0.7398, 0.0216, 0.3341], ["H", "2a", 0.8396, 0.3855, 0.4584], ["H", "2a", 0.8908, 0.3611, 0.6798], ["H", "2a", 0.946, 0.1382, 0.7703], ["H", "2a", 0.9725, 0.1338, 0.6577], ["O", "2a", 0.3162, 0.0638, 0.7645], ["O", "2a", 0.4197, 0.0526, 0.1555], ["O", "2a", 0.4186, 0.297, 0.2879], ["N", "2a", 0.491, 0.1847, 1.0039], ["N", "2a", 0.6044, 0.3586, 0.7804], ["S", "2a", 0.3325, 0.1169, 0.2077]], "relaxed_in": "r²SCAN+rVV10", "starting_structure": "a measured one from the Crystallography Open Database"}, "values": {"filled_shells": {"C 2p": {"electrons_per_atom": 3.0, "centre_eV": -5.14, "lower_mark_eV": -9.3, "upper_mark_eV": -2.2}, "H 1s": {"electrons_per_atom": 0.6, "centre_eV": -5.72, "lower_mark_eV": -10.2, "upper_mark_eV": -3.1}, "O 2p": {"electrons_per_atom": 4.9, "centre_eV": -3.73, "lower_mark_eV": -7.5, "upper_mark_eV": -1.7}, "N 2p": {"electrons_per_atom": 3.7, "centre_eV": -6.48, "lower_mark_eV": -10.1, "upper_mark_eV": -1.4}, "S 3p": {"electrons_per_atom": 1.5, "centre_eV": -7.26, "lower_mark_eV": -10.6, "upper_mark_eV": -4.7}}, "shares_within_0.3_eV_of_the_valence_band_top_percent": {"C 2p": 55, "N 2p": 36, "O 2p": 6, "H 1s": 1, "the rest": 2}, "shares_within_0.3_eV_of_the_conduction_band_bottom_percent": {"C 2p": 82, "N 2p": 4, "O 2p": 2, "H 1s": 2, "S 3p": 2, "the rest": 9}, "shares_of_the_highest_filled_state_percent": {"C 2p": 55, "N 2p": 36, "O 2p": 6, "the rest": 2}, "shares_of_the_lowest_empty_state_percent": {"C 2p": 88, "H 1s": 2, "O 2p": 1, "N 2p": 1, "S 3p": 1, "the rest": 9}}, "ground_state": {"method": "r²SCAN+rVV10", "program": "our DFT code", "energy_above_hull_meV_per_atom": 112, "magnetic_order": "none"}, "notes_on_the_results": {"notes": ["What a shell has below the lowest energy that is counted, as in the 2s bands of N, O and F, is left out, so its count can be short. That limit may run through a band here, so the marks and centres of H 1s, N 2p and S 3p may depend on it.", "The remaining notes are on the crystal's structure and ground state.", "Its volume ends 7% smaller and its cell's a ends 7% shorter than in the measured structure from which it began. The calculation leaves out thermal and zero-point expansion."]}, "run_times": {"this_property": ["Our DFT code, r²SCAN+rVV10 single point with density of states (80 atoms, 36 k-points, 270-point k-mesh for the density of states): 7.0 min on 16 vCPUs (Intel Xeon)."]}}